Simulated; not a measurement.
{"series": "Mn in place of Ti at the interfaces of TiSi2 (C54)", "what_changes": "the other material or the faces that meet", "about": "These values are gathered from the members' own records, and the series may have further members that aren't given here. A pair of members is compared in the methods that have both. The methods disagree on it if two put it in opposite orders, each by more than any stated margin, and it's otherwise too close to tell if one is within that margin. Signs are counted likewise. A percentage is null where the mean size is within the margin. Agreement between methods doesn't show that they're right.", "quantities": [{"quantity": "segregation energy, in eV: the guest's lowest form at the interface less its lowest in the bulk, so negative where it's bound", "methods_and_checks": [{"for": ["coincidence interface of C54 TiSi2(001) with two sheets of graphene"], "about": "r²SCAN+rVV10 relaxations, from a learned potential's search, with the other methods as single points on those structures, scaled to their own lattices. They're at 0 K, with one guest in a small periodic cell. A guest is kept to its named sort of site, in the bulk too, though it may prefer another. In our tests on 6 cases at interfaces, twice the area moved the lowest segregation energy by 0.04 eV on average (8% of the mean size, and at most 0.11 eV), and the change in the work of separation by 0.07 eV on average (8% of the mean size, and at most 0.18 eV). Harder searches on other potentials found a form over 0.05 eV lower, in the bulk or at the interface, in none of 20 random cases, and on the faces in 4 of 20. None of those tests had a compound wire or SiO2. Too few measurements could be compared to pass or fail our segregation energies at interfaces. Against the only one, a loosely measured enthalpy at Al's interface with Al₂O₃, r²SCAN bound the guest too weakly, by 57% of the measured size."}, {"for": ["coincidence interface of C54 TiSi2(001) with Si-terminated 3C-SiC(111)", "coincidence interface of C54 TiSi2(001) with Ti-terminated TiN(111)", "coincidence interface of C54 TiSi2(001) with bcc Ta(110)", "coincidence interface of C54 TiSi2(001) with Ta-terminated WC-type TaN(0001)", "coherent interface of C54 TiSi2(001) with O-terminated α-quartz SiO2(0001)"], "about": "r²SCAN relaxations, from a learned potential's search, with the other methods as single points on those structures, scaled to their own lattices. They're at 0 K, with one guest in a small periodic cell. A guest is kept to its named sort of site, in the bulk too, though it may prefer another. In our tests on 6 cases at interfaces, twice the area moved the lowest segregation energy by 0.04 eV on average (8% of the mean size, and at most 0.11 eV), and the change in the work of separation by 0.07 eV on average (8% of the mean size, and at most 0.18 eV). Harder searches on other potentials found a form over 0.05 eV lower, in the bulk or at the interface, in none of 20 random cases, and on the faces in 4 of 20. None of those tests had a compound wire or SiO2. Too few measurements could be compared to pass or fail our segregation energies at interfaces. Against the only one, a loosely measured enthalpy at Al's interface with Al₂O₃, r²SCAN bound the guest too weakly, by 57% of the measured size."}, {"for": ["coincidence interface of C54 TiSi2(001) with hcp Co(0001)"], "about": "A guest is kept to its named sort of site, in the bulk too, though it may prefer another. In our tests on 6 cases at interfaces, twice the area moved the lowest segregation energy by 0.04 eV on average (8% of the mean size, and at most 0.11 eV), and the change in the work of separation by 0.07 eV on average (8% of the mean size, and at most 0.18 eV). Harder searches on other potentials found a form over 0.05 eV lower, in the bulk or at the interface, in none of 20 random cases, and on the faces in 4 of 20. None of those tests had a compound wire or SiO2. Too few measurements could be compared to pass or fail our segregation energies at interfaces. Against the only one, a loosely measured enthalpy at Al's interface with Al₂O₃, r²SCAN bound the guest too weakly, by 57% of the measured size."}], "members": [{"member": "coincidence interface of C54 TiSi2(001) with two sheets of graphene", "note": "The clean interface already has Si on a site of the crystal's Ti (2.0 Å from the plane). Sites here are named by their atoms in the clean cell. So a guest or vacancy in such an atom's place is really on the other sublattice, and its binding includes that antisite's removal, while the other element in its place restores the crystal's order.", "r²SCAN+rVV10": -0.62, "rev-vdW-DF2": -0.4, "RPBE+D4": -0.18}, {"member": "coincidence interface of C54 TiSi2(001) with Si-terminated 3C-SiC(111)", "note": "The clean interface already has Ti on a site of the crystal's Si (0.8 Å from the plane) and Si on a site of the crystal's Ti (1.4 Å from the plane). Sites here are named by their atoms in the clean cell. So a guest or vacancy in such an atom's place is really on the other sublattice, and its binding includes that antisite's removal, while the other element in its place restores the crystal's order.", "r²SCAN": -0.76, "PBEsol": -0.62, "RPBE": -0.65}, {"member": "coincidence interface of C54 TiSi2(001) with Ti-terminated TiN(111)", "r²SCAN": -0.98, "PBEsol": -0.88, "RPBE": -0.87}, {"member": "coincidence interface of C54 TiSi2(001) with bcc Ta(110)", "r²SCAN": -0.82, "RPBE": -0.7}, {"member": "coincidence interface of C54 TiSi2(001) with Ta-terminated WC-type TaN(0001)", "note": "In r²SCAN, at the interface, the cell without the guest is magnetic, which may be an artefact.", "r²SCAN": -0.78, "PBEsol": -0.64, "RPBE": -0.67}, {"member": "coincidence interface of C54 TiSi2(001) with hcp Co(0001)"}, {"member": "coherent interface of C54 TiSi2(001) with O-terminated α-quartz SiO2(0001)", "r²SCAN": -0.46, "PBEsol": -0.19, "RPBE": -0.38}]}, {"quantity": "change in the ideal work of separation, in eV for each guest, when the interface is parted into two free faces, with the guest on the face of the wire", "methods_and_checks": [{"for": ["coincidence interface of C54 TiSi2(001) with two sheets of graphene"], "about": "r²SCAN+rVV10 relaxations, from a learned potential's search, with the other methods as single points on those structures, scaled to their own lattices. They're at 0 K, with one guest in a small periodic cell. A guest is kept to its named sort of site, in the bulk too, though it may prefer another. In our tests on 6 cases at interfaces, twice the area moved the lowest segregation energy by 0.04 eV on average (8% of the mean size, and at most 0.11 eV), and the change in the work of separation by 0.07 eV on average (8% of the mean size, and at most 0.18 eV). Harder searches on other potentials found a form over 0.05 eV lower, in the bulk or at the interface, in none of 20 random cases, and on the faces in 4 of 20. None of those tests had a compound wire or SiO2. This sort missed its lab check, of the sign of a guest's effect on adhesion. With the guest in the lowest form that counted on either face, r²SCAN (in some cases r²SCAN+rVV10) had the right sign in 12 of 13 cases where it lowers a measured adhesion, and in 6 of 11 where it raises one (3 of 11 before we found values on oxides' faces unsound, and stopped counting them). With the guest kept on the wire's face those were 9 of 13 and 9 of 11. Most of the measurements are loose, and a bare face can be far more reactive than a real one."}, {"for": ["coincidence interface of C54 TiSi2(001) with Si-terminated 3C-SiC(111)", "coincidence interface of C54 TiSi2(001) with Ti-terminated TiN(111)", "coincidence interface of C54 TiSi2(001) with bcc Ta(110)", "coincidence interface of C54 TiSi2(001) with Ta-terminated WC-type TaN(0001)", "coherent interface of C54 TiSi2(001) with O-terminated α-quartz SiO2(0001)"], "about": "r²SCAN relaxations, from a learned potential's search, with the other methods as single points on those structures, scaled to their own lattices. They're at 0 K, with one guest in a small periodic cell. A guest is kept to its named sort of site, in the bulk too, though it may prefer another. In our tests on 6 cases at interfaces, twice the area moved the lowest segregation energy by 0.04 eV on average (8% of the mean size, and at most 0.11 eV), and the change in the work of separation by 0.07 eV on average (8% of the mean size, and at most 0.18 eV). Harder searches on other potentials found a form over 0.05 eV lower, in the bulk or at the interface, in none of 20 random cases, and on the faces in 4 of 20. None of those tests had a compound wire or SiO2. This sort missed its lab check, of the sign of a guest's effect on adhesion. With the guest in the lowest form that counted on either face, r²SCAN (in some cases r²SCAN+rVV10) had the right sign in 12 of 13 cases where it lowers a measured adhesion, and in 6 of 11 where it raises one (3 of 11 before we found values on oxides' faces unsound, and stopped counting them). With the guest kept on the wire's face those were 9 of 13 and 9 of 11. Most of the measurements are loose, and a bare face can be far more reactive than a real one."}], "members": [{"member": "coincidence interface of C54 TiSi2(001) with two sheets of graphene", "note": "So its faces are metastable, and the value of a guest that disturbs them is unsure by up to about 0.4 eV. The clean interface already has Si on a site of the crystal's Ti (2.0 Å from the plane). Sites here are named by their atoms in the clean cell. So a guest or vacancy in such an atom's place is really on the other sublattice, and its binding includes that antisite's removal, while the other element in its place restores the crystal's order.", "r²SCAN+rVV10": -0.41, "rev-vdW-DF2": -0.13, "RPBE+D4": -0.16}, {"member": "coincidence interface of C54 TiSi2(001) with Si-terminated 3C-SiC(111)", "r²SCAN": -0.1, "PBEsol": 0.45, "RPBE": 0.16}, {"member": "coincidence interface of C54 TiSi2(001) with Ti-terminated TiN(111)", "r²SCAN": -0.02, "PBEsol": 0.03, "RPBE": -0.08}, {"member": "coincidence interface of C54 TiSi2(001) with bcc Ta(110)", "r²SCAN": -0.23, "RPBE": -0.06}, {"member": "coincidence interface of C54 TiSi2(001) with Ta-terminated WC-type TaN(0001)", "note": "In r²SCAN, at the interface, the cell without the guest is magnetic, which may be an artefact. In r²SCAN, on the faces, the cell without the guest is magnetic, which may be an artefact. The clean TiSi2 parts more easily within itself, so this isn't where the joint would break, and its own atoms may also gain by staying on the other face.", "r²SCAN": -0.23, "PBEsol": -0.22, "RPBE": -0.29}, {"member": "coherent interface of C54 TiSi2(001) with O-terminated α-quartz SiO2(0001)", "note": "Relaxed again without the guest, the host of the form on the TiSi2 ends in another form, 0.19 eV below the clean parted cell in r²SCAN. The guest's energies there count from that host. If it takes that form only once the guest has gone, they're too high by as much. In r²SCAN, on the faces, the cell without the guest is magnetic, which may be an artefact. The clean TiSi2 parts more easily within itself, so this isn't where the joint would break, and its own atoms may also gain by staying on the other face. So its faces are metastable, and the value of a guest that disturbs them is unsure by up to about 1.6 eV. The bare oxygen-rich face is far more reactive than a real one, and the lowest way of pairing its oxygens wasn't searched for.", "r²SCAN": -1.12, "PBEsol": -0.47, "RPBE": -0.68}], "agreement": {"margin": 0.05, "RPBE against r²SCAN": {"on_each_member's_sign": {"agree": 3, "disagree": 1, "too_close_to_tell": 1}, "on_each_pair's_order": {"agree": 7, "disagree": 1, "too_close_to_tell": 2}, "mean_difference": 0.15, "mean_absolute_difference_as_percent_of_the_mean_size": 58.2, "mean_absolute_difference_in_changes_between_members_as_percent_of_their_mean_size": 56.7}, "PBEsol against r²SCAN": {"on_each_member's_sign": {"agree": 2, "disagree": 1, "too_close_to_tell": 1}, "on_each_pair's_order": {"agree": 5, "disagree": 1}, "mean_difference": 0.315, "mean_absolute_difference_as_percent_of_the_mean_size": 85.7, "mean_absolute_difference_in_changes_between_members_as_percent_of_their_mean_size": 70.6}}}, {"quantity": "change in the ideal work of separation, in eV for each guest, when the interface is parted into two free faces, with the guest on the face of the other material", "methods_and_checks": ["r²SCAN relaxations, from a learned potential's search, with the other methods as single points on those structures, scaled to their own lattices. They're at 0 K, with one guest in a small periodic cell. A guest is kept to its named sort of site, in the bulk too, though it may prefer another. In our tests on 6 cases at interfaces, twice the area moved the lowest segregation energy by 0.04 eV on average (8% of the mean size, and at most 0.11 eV), and the change in the work of separation by 0.07 eV on average (8% of the mean size, and at most 0.18 eV). Harder searches on other potentials found a form over 0.05 eV lower, in the bulk or at the interface, in none of 20 random cases, and on the faces in 4 of 20. None of those tests had a compound wire or SiO2. This sort missed its lab check, of the sign of a guest's effect on adhesion. With the guest in the lowest form that counted on either face, r²SCAN (in some cases r²SCAN+rVV10) had the right sign in 12 of 13 cases where it lowers a measured adhesion, and in 6 of 11 where it raises one (3 of 11 before we found values on oxides' faces unsound, and stopped counting them). With the guest kept on the wire's face those were 9 of 13 and 9 of 11. Most of the measurements are loose, and a bare face can be far more reactive than a real one."], "members": [{"member": "coincidence interface of C54 TiSi2(001) with Si-terminated 3C-SiC(111)", "r²SCAN": 0.65, "PBEsol": 1.36, "RPBE": 0.75}, {"member": "coincidence interface of C54 TiSi2(001) with Ti-terminated TiN(111)", "r²SCAN": 1.19, "PBEsol": 2.24, "RPBE": 1.44}, {"member": "coincidence interface of C54 TiSi2(001) with bcc Ta(110)", "r²SCAN": 0.68, "RPBE": 1.02}, {"member": "coincidence interface of C54 TiSi2(001) with Ta-terminated WC-type TaN(0001)", "note": "In r²SCAN, at the interface, the cell without the guest is magnetic, which may be an artefact. In r²SCAN, on the faces, the cell without the guest is magnetic, which may be an artefact. The clean TiSi2 parts more easily within itself, so this isn't where the joint would break, and its own atoms may also gain by staying on the other face.", "r²SCAN": 0.51, "PBEsol": 1.85, "RPBE": 0.97}], "agreement": {"margin": 0.05, "RPBE against r²SCAN": {"on_each_member's_sign": {"agree": 4, "disagree": 0}, "on_each_pair's_order": {"agree": 3, "disagree": 1, "too_close_to_tell": 2}, "mean_difference": 0.287, "mean_absolute_difference_as_percent_of_the_mean_size": 38.0, "mean_absolute_difference_in_changes_between_members_as_percent_of_their_mean_size": 56.5}, "PBEsol against r²SCAN": {"on_each_member's_sign": {"agree": 3, "disagree": 0}, "on_each_pair's_order": {"agree": 2, "disagree": 1}, "mean_difference": 1.03, "mean_absolute_difference_as_percent_of_the_mean_size": 131.9, "mean_absolute_difference_in_changes_between_members_as_percent_of_their_mean_size": 92.6}}}]}